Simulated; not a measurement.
{"material": "amorphous C₈₉Si₁₁ at 3.146 g/cm³", "nominal_atomic_percent": {"C": 89.0, "Si": 11.0}, "how_its_cells_were_made": "Learned potentials (NEPs) cooled 6 melts of about 100 atoms (starting temperature 5000 to 5500 K) at 11 to 780 K/ps, at the stated density. Of several coolings of each, the amorphous one of lowest energy was annealed by the learned potential PET-MAD. The amorphous ones were 6 from NEP89. VASP, in r²SCAN+rVV10 without spin, then relaxed each glass's atoms at 0 K. Springs hindered gas molecules from forming while it was hot. The density is an input. So fast a quench leaves far more dangling bonds than a real film has, and the composition may really crystallise or unmix.", "cell": "Number 6 of 6. One cell's values scatter about the glass's.", "atoms_in_the_cell": {"C": 89, "Si": 11}, "structure": {"method": "A learned potential's quench, last relaxed in r²SCAN+rVV10 by our DFT code.", "cubic_cell_side_angstrom": 8.993, "positions_angstrom": {"C": [[5.52, 2.63, 0.43], [2.34, 6.3, 4.99], [2.08, 7.69, 6.95], [8.97, 5.45, 5.98], [6.5, 5.82, 8.91], [7.56, 7.26, 2.81], [3.8, 8.08, 4.41], [1.96, 3.81, 6.72], [4.97, 6.05, 5.13], [3.1, 6.58, 0.48], [8.34, 6.62, 1.62], [1.68, 7.31, 2.31], [0.85, 6.42, 8.94], [8.67, 6.11, 8.36], [6.93, 3.22, 3.99], [0.13, 3.27, 4.95], [0.57, 2.44, 3.73], [1.34, 2.24, 7.22], [3.97, 5.23, 7.76], [3.82, 0.42, 8.31], [8.67, 0.58, 2.29], [4.1, 5.5, 0.23], [7.17, 6.18, 3.84], [6.44, 5.23, 2.93], [7.84, 3.94, 4.86], [1.56, 7.7, 4.69], [4.35, 3.79, 7.5], [6.2, 6.78, 4.73], [5.8, 4.13, 3.76], [2.41, 1.28, 4.76], [0.73, 7.23, 3.57], [5.8, 2.64, 1.91], [5.38, 5.79, 0.73], [1.13, 8.45, 6.04], [8.6, 0.02, 8.91], [7.69, 6.36, 0.34], [2.49, 8.77, 4.08], [3.35, 3.36, 6.41], [3.46, 4.26, 1.0], [7.47, 4.43, 2.11], [5.1, 4.52, 5.01], [7.75, 1.2, 5.14], [5.5, 1.29, 3.98], [6.45, 8.7, 1.21], [8.2, 5.63, 7.15], [2.69, 6.26, 1.92], [0.42, 5.62, 3.63], [2.12, 6.34, 6.48], [1.67, 1.84, 1.1], [6.64, 0.2, 7.51], [1.3, 1.2, 5.83], [1.71, 5.01, 4.39], [7.32, 2.97, 2.56], [0.84, 4.25, 1.53], [6.2, 7.74, 2.3], [8.61, 2.93, 0.02], [2.08, 4.84, 1.11], [6.69, 1.85, 4.41], [7.87, 8.66, 5.07], [8.92, 2.39, 7.77], [0.13, 1.79, 5.03], [3.77, 4.31, 2.58], [8.48, 8.25, 3.49], [8.69, 8.39, 6.38], [0.67, 7.24, 1.16], [7.79, 0.21, 1.09], [2.43, 5.24, 7.46], [8.27, 5.39, 4.59], [5.84, 8.28, 6.62], [6.56, 7.95, 5.38], [2.77, 3.88, 3.87], [1.03, 4.3, 5.6], [0.92, 8.63, 0.51], [6.74, 5.43, 7.39], [2.23, 8.77, 2.52], [4.06, 3.16, 8.97], [1.1, 0.5, 1.69], [4.94, 3.47, 2.8], [4.82, 1.96, 2.82], [3.85, 3.72, 5.01], [8.85, 5.12, 2.2], [3.92, 5.9, 2.8], [2.08, 2.4, 3.71], [0.5, 2.82, 1.28], [5.4, 6.17, 2.14], [8.66, 2.18, 2.5], [8.07, 8.75, 7.6], [2.01, 5.71, 8.82], [3.75, 6.56, 4.35]], "Si": [[6.1, 3.84, 6.54], [5.55, 0.71, 8.95], [4.09, 8.89, 6.44], [7.03, 3.87, 0.36], [3.0, 1.52, 2.34], [7.31, 1.89, 6.85], [2.6, 8.16, 8.65], [5.21, 6.42, 6.92], [5.37, 8.51, 3.75], [2.7, 1.89, 8.53], [4.01, 1.89, 5.47]]}}, "density": {"method": "It's an input.", "g_per_cm3": 3.15}, "pressure": {"method": "The static pressure at that density, in r²SCAN+rVV10 by our DFT code.", "known_error": "It was within 1.5 GPa of VASP's in 19 films. It depends on the quench, and isn't a prediction of a deposited film's stress.", "gpa": 5.0}, "thermal_conductivity": {"method": "Calculated by the harmonic theory of Allen and Feldman, in r²SCAN+rVV10 without spin, by our plane-wave PAW DFT code. That relaxed the cell's atoms again at its volume, to 0.003 eV/Å, and found its force constants by perturbation theory, at 500 eV and the k-point (¼, ¼, ¼). They were interpolated to 4×4×4 wavevectors. The long-ranged forces of the Born charges are left out in this cell, where the filled and empty levels at that k-point, which may be a defect's, lie within 0.5 eV, and the levels there are smeared by 0.05 eV. A mode's diffusivity sums its couplings to the others by the heat flux, and we gave that sum's delta function a Gaussian's standard deviation of 2.7 meV, which is four spacings of the lower half of the modes. The modes have Bose–Einstein statistics, and the structure is frozen at every temperature. Anharmonicity, the long free paths of sound waves, any electrons' heat and a film's interfaces are left out.", "known_error": "It failed its check, and can read far too low. For 17 films of silicon nitride, silicon and carbon at room temperature, it gave a median 0.7 of the measured value, and 0.4 to 1.0 for eight in ten. It told them apart no better than one constant does. Hydrogenated silicon came out at a third of the measured value, and a bulk diamond-like carbon at under a tenth. Three carbon films read 0.8 to 1.5 at room temperature, and 0.4 to 0.9 at 100 K.", "cautions": ["Some of these results are doubtful; see the notes after them."], "at_300_k_w_per_m_k": 1.59, "along_x_y_and_z_at_300_k_w_per_m_k": [1.8, 1.43, 1.55], "by_temperature_w_per_m_k": {"100 K": 0.405, "150 K": 0.742, "200 K": 1.07, "250 K": 1.35, "300 K": 1.59, "400 K": 1.95, "500 K": 2.17, "600 K": 2.32}, "notes_on_the_results": {"cautions": ["In this cell, halving or doubling the Gaussian changes the value at 300 K by 11%.", "In this cell, halving or doubling the Gaussian changes the value at 100 K by 34%."]}}, "run_times": ["r²SCAN+rVV10 relaxation, perturbation theory and Allen–Feldman sums in our DFT code (100 atoms): 269 s on 16 vCPUs (AMD EPYC)."]}